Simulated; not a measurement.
{"formula": "FeAl5", "space_group": "I4/mcm", "property": "altermagnetism and spin splitting", "method": {"name": "r²SCAN", "program": "dft", "known_error": "Its classing of a given order agreed with a second analysis for all 137 antiferromagnets in our tests, so it is as sure as the calculated order and structure."}, "notes": ["In the calculated order, spins are opposed in all of the Fe–Fe pairs at 4.44 Å and in none at 4.77 Å. The real crystal's pattern can be another.", "The remaining notes are on the crystal's structure and ground state.", "r²SCAN puts the magnetic metals Cr, Fe and Co too low in energy beside many of their compounds, so one that has been made can seem unstable, most of all where that element is among its competing phases.", "r²SCAN can give a metal moments that are too large, or that the real one lacks, and can choose the wrong order."], "values": {"is_altermagnet": false, "largest_spin_moment_within_a_sphere_μB": 1.28}, "structure": {"cell": {"a": 6.279, "c": 9.54}, "sites": [["Fe", "4a", 0, 0, 0.25], ["Al", "4c", 0, 0, 0], ["Al", "16l", 0.1557, 0.6557, 0.148]], "relaxed_in": "r²SCAN", "starting_structure": "a calculated one from the Alexandria database"}, "ground_state": {"method": "r²SCAN", "program": "dft", "energy_above_hull_meV_per_atom": 53, "magnetic_order": "antiferromagnetic"}, "notes_on_the_results": {"notes": ["It isn't an altermagnet, since a translation takes one spin's atoms to the other's, which makes the two spins' bands the same at every k-point. None of the orders that were searched is one."]}}